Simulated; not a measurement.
{"formula": "Rb2NaYBr6", "space_group": "P2_1/c", "property": "refractive index and optical absorption", "method": {"name": "r²SCAN+rVV10 by independent particles, moved to HSE06's gap, without excitons, local fields, phonons or spin–orbit coupling", "program": "dft", "known_error": "In our tests on 54 crystals with direct gaps over 1.2 eV, it missed the refractive index measured below the gap by 3% on average, while Abbe numbers were about a quarter too high, and absorption near the edge was often only half the measured."}, "notes": ["The onsets rest on HSE06's gap, which is too narrow in such halides, and leave out excitons, which lower a real edge and so take back part of that error. In our tests on five, that gap lay from 1.5 eV under the measured edge of absorption to 0.3 above it.", "The remaining notes are on the crystal's structure and ground state.", "The gap of a halide in r²SCAN+rVV10 is typically 25 to 35% too narrow, by our tests."], "caution": "Some of these results are doubtful; see the notes after them.", "values": {"refractive_index_at_long_wavelengths": 1.73, "electronic_permittivity": 3.01, "refractive_index_at_589_nm": 1.77, "birefringence_at_long_wavelengths": 0.005, "birefringence_at_589_nm": 0.005, "abbe_number": 33, "onset_of_direct_absorption_at_1_per_μm_eV": 5.81, "onset_above_band_gap_eV": 0.07, "onset_of_direct_absorption_at_10_per_μm_eV": 5.89, "direct_absorption_at_589_nm_per_μm": 0, "efficiency_of_an_ideal_solar_cell_0.5_μm_thick_by_direct_absorption_percent": 0.0}, "structure": {"cell": {"a": 7.619, "b": 7.984, "c": 13.381, "beta": 124.28}, "sites": [["Rb", "4e", 0.2274, 0.0689, 0.75], ["Na", "2a", 0, 0, 0], ["Y", "2d", 0.5, 0, 0.5], ["Br", "4e", 0.1608, 0.1929, 0.4599], ["Br", "4e", 0.2719, 0.7062, 0.462], ["Br", "4e", 0.3331, 0.0104, 0.2543]], "relaxed_in": "r²SCAN+rVV10", "starting_structure": "a calculated one from the Open Quantum Materials Database"}, "ground_state": {"method": "r²SCAN+rVV10", "program": "dft", "energy_above_hull_meV_per_atom": 0, "magnetic_order": "none"}, "notes_on_the_results": {"notes": ["Every transition is moved up by 0.80 eV, which makes the least direct gap 5.76 eV, as in HSE06. That is also its band gap, to within 0.02 eV.", "The transition across r²SCAN+rVV10's least direct gap, at Γ, is weak: its Kane energy 2|p|²/m is 0.02 eV, as a mean over polarisations. That is summed over the 2 transitions within about 0.03 eV of the lowest. The first transition at that point whose mean Kane energy is 1 eV or more lies 0.09 eV higher.", "The polarisations' onsets lie close together: their spread, from where one reaches 1 per μm to where all do, is 0.02 eV.", "Up to 13 eV, the mean ε₂, smoothed by 0.1 eV, has peaks of 4.4 at 6.1 eV and 5.3 at 8.9 eV.", "Spin–orbit coupling, which is left out, narrows the least direct gap by 0.17 eV, and may move the onsets by as much.", "The remaining notes are on the crystal's structure and ground state.", "Learned potentials relaxed some other structures of this formula and put them higher, and DFT didn't calculate them, so one may still be lower."]}, "run_times": {"this_property": ["HSE06 single point with band energies (20 atoms, 8 k-points, bands at 6 k-points): 25 s on 16 vCPUs (AMD EPYC).", "r²SCAN+rVV10 single point with independent-particle optics (20 atoms, 24 k-points, 12-point k-mesh for the optics, 205 bands, k·p interpolation between the k-points): 66 s on 4 vCPUs (AMD EPYC).", "r²SCAN+rVV10 single point with independent-particle optics (20 atoms, 24 k-points, 1 k-point for the optics, 72 empty bands): 26 s on 16 vCPUs (Intel Xeon).", "Together these used 18 vCPU-minutes."]}}